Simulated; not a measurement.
{"formula": "KPuVBr6", "space_group": "P-31c", "property": "orbital make-up of the electronic states", "method": {"name": "r²SCAN+U (U = 1 eV on Pu and 1 eV on V), with Löwdin's projections of the states", "program": "dft", "known_error": "We haven't tested it with a U on an f shell, and without a U another choice of orbitals often changes a share by 10 to 60% of itself, and typically moves a centre by 0.1 eV, or by 0.3 for an early metal's d and 0.7 for a metal's p."}, "notes": ["The DFT code projects the states on free atoms' orbitals, made orthogonal by Löwdin's method, and our own script averages over energy, so counts and shares are approximate.", "A shell's centre is the mean energy of the middle 80% of its filled states, over all its element's atoms, and its marks are the means around their 10% and 90% points. Its count includes its share of the bonds, so a formally empty shell has one too.", "Energies are from the valence-band top, and states are counted down to −12 eV, or −17 for K 3p, Pu 6d, V 3d and Br 4p. A shell may have gaps between its marks, so its centre is a mean and needn't be a level. Weight in a distant band can pull a mark far out, and the centre too.", "The U lowers the filled states of the shell that it acts on and raises the empty ones, so these figures depend on its size.", "In reality the 5f states of Pu are much changed by spin–orbit coupling and by correlation, which are left out, so their figures are only a rough guide.", "The shares of the highest filled and the lowest empty state are means over any states that are degenerate with them. Those within 0.3 eV can differ, since a flatter band nearby can outweigh that state.", "The rest of the states lies in shells that aren't named, such as most elements' outer s, or in no orbital, as between the atoms. Most metals' empty p shells aren't projected on, so their neighbours' counts and shares take in part of that weight.", "The d shell of Pu is wide enough to take in part of the neighbours' states, so its weight in the filled states can be too high.", "These states are calculated without spin–orbit coupling, which would split Br 4p.", "The remaining notes are on the crystal's structure and ground state.", "In our tests on five chlorides and bromides, the gap in r²SCAN with a U was up to 1.5 eV too narrow.", "r²SCAN+U can choose the wrong magnetic order, or give one to a crystal that really has none."], "caution": "The crystal's structure or ground state is in some doubt; see the notes after the results.", "values": {"filled_shells": {"K 3p": {"electrons_per_atom": 6.0, "centre_eV": -13.33, "lower_mark_eV": -13.4, "upper_mark_eV": -13.3}, "Pu 6d": {"electrons_per_atom": 1.8, "centre_eV": null, "lower_mark_eV": null, "upper_mark_eV": -2.2}, "Pu 5f": {"electrons_per_atom": 5.3, "centre_eV": -1.11, "lower_mark_eV": -2.4, "upper_mark_eV": -0.6}, "V 3d": {"electrons_per_atom": 3.6, "centre_eV": -0.75, "lower_mark_eV": -3.2, "upper_mark_eV": 0.0}, "Br 4p": {"electrons_per_atom": 5.4, "centre_eV": -2.69, "lower_mark_eV": -3.8, "upper_mark_eV": -1.8}}, "shares_within_0.3_eV_of_the_valence_band_top_percent": {"V 3d": 82, "Br 4p": 14, "Pu 5f": 3, "Pu 6d": 1, "the rest": 1}, "shares_within_0.3_eV_of_the_conduction_band_bottom_percent": {"Pu 5f": 91, "Br 4p": 7, "V 3d": 1, "the rest": 1}, "shares_of_the_highest_filled_state_percent": {"V 3d": 76, "Br 4p": 18, "Pu 5f": 5, "the rest": 1}, "shares_of_the_lowest_empty_state_percent": {"Pu 5f": 92, "Br 4p": 6, "V 3d": 1, "the rest": 1}, "other_spins_edge_below_the_valence_band_top_eV": 1.66, "other_spins_edge_above_the_conduction_band_bottom_eV": 1.7, "top_and_bottom_have_opposite_spins": false}, "structure": {"cell": {"a": 7.179, "c": 14.284}, "sites": [["K", "2b", 0, 0, 0], ["Pu", "2c", "1/3", "2/3", 0.25], ["V", "2d", "2/3", "1/3", 0.25], ["Br", "12i", 0.0234, 0.3747, 0.64]], "relaxed_in": "r²SCAN+U (U = 1 eV on Pu and 1 eV on V)", "starting_structure": "a calculated one from the Alexandria database"}, "ground_state": {"method": "r²SCAN+U", "program": "dft", "energy_above_hull_meV_per_atom": 26, "magnetic_order": "ferromagnetic", "kind_of_order_is_decided_in_this_method": false}, "notes_on_the_results": {"notes": ["Part of Pu 6d lies far down, among the s bands, which pull its lower mark down to −14.9 eV, and can pull its centre too, which comes out at −5.36 eV, so neither is given as a value.", "The highest energy at which K 3p holds most of the states is −13.30 eV, and the next band begins 8.85 eV above that.", "The remaining notes are on the crystal's structure and ground state.", "The ground state's moments on plutonium are the spins alone, without the orbital moments that spin–orbit coupling brings. The real moments on plutonium, and their order, may be quite different, or they may vanish.", "The magnetic order is undecided, since the lowest states are too close to rank with confidence.", "An order of the f orbitals shifts atoms by up to 0.02 Å, which is averaged out in the structure that is given.", "The electrons with a U may settle in several states, and this is the lowest that a search found in this cell."]}, "run_times": {"this_property": ["r²SCAN+U single point with density of states (18 atoms, 48 k-points, 324-point k-mesh for the density of states, spin-polarised): 4.0 min on 16 vCPUs (Intel Xeon)."]}}